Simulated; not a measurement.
{"formula": "LuFe2Si2", "space_group": "I4/mmm", "property": "surface energy and work function", "of": {"face": "(0 0 1)", "terminations": ["Si, with 2 Fe at 1.44 Å beneath it as cut", "Lu, with Si at 1.17 Å beneath it as cut"]}, "method": {"name": "r²SCAN on a slab", "program": "dft", "known_error": "In our r²SCAN tests on four faces of Fe and Ni, work functions were 0.25 to 1.0 eV too low, and Fe's mean surface energy matched measurement; other magnets' are untested."}, "notes": ["The slab was started in the crystal's magnetic order, and no other was tried at the face.", "The surface stress is rough: in our test on one face of a metal, it went from 0.8 to 1.9 N/m with the mesh and the thickness.", "The moments are sizes, for each element's outermost atoms, however deep those lie. Each is within a sphere whose radius is about 0.4 of its atom's shortest bond, so a change in that bond at the face changes the value by that alone.", "The cut breaks 27.9 Lu–Fe (3.22 Å), 27.9 Lu–Si (2.92 Å) and 7.0 Si–Si (2.34 Å) bonds per nm², for the two new faces together.", "The slab's two sides differ, so its energy and stress are their means, and any pair of numbers is in the order of the terminations.", "The slab is bare and stoichiometric. A learned potential (PET-OMat) chose its cut and starting positions, from which r²SCAN relaxed it, with its middle held. A reconstruction may have been missed, and no other thickness was tried.", "The remaining notes are on the crystal's structure and ground state.", "r²SCAN can give a metal moments that are too large, or that the real one lacks, and can choose the wrong order."], "caution": "The crystal's structure or ground state is in some doubt; see the notes after the results.", "values": {"mean_surface_energy_J_per_m2": 2.08, "work_function_eV": [4.61, 2.71], "mean_tensile_surface_stress_averaged_over_directions_N_per_m": 0.4, "outer_atoms_move_out_from_slab_middle_A": [{"Si": -0.21}, {"Lu": -0.3}], "moment_within_spheres_of_topmost_atoms_μB": [{"Fe": 1.94}, {"Fe": 2.65}], "their_moment_within_spheres_in_the_crystal_μB": [{"Fe": 2.55}, {"Fe": 2.55}]}, "structure": {"cell": {"a": 3.788, "c": 10.427}, "sites": [["Lu", "2a", 0, 0, 0], ["Fe", "4d", 0, 0.5, 0.25], ["Si", "4e", 0, 0, 0.388]], "relaxed_in": "r²SCAN", "starting_structure": "a calculated one from the Materials Project", "slab": {"atoms": 15, "thickness_A": 15.6, "surface_cell": {"a": 3.79, "b": 3.79, "gamma": 90.0}}}, "ground_state": {"method": "r²SCAN", "program": "dft", "energy_above_hull_meV_per_atom": 0, "magnetic_order": "ferromagnetic"}, "notes_on_the_results": {"notes": ["Another cut of this face gives 2.22 J/m².", "The remaining notes are on the crystal's structure and ground state.", "Learned potentials relaxed some other structures of this formula and put them higher, and DFT didn't calculate them, so one may still be lower."]}, "run_times": {"this_property": ["The learned potential PET-OMat, first guess at the structure, which DFT may not use (5 atoms): 10 s on 4 vCPUs (AMD EPYC).", "The learned potential PET-OMat, screening and relaxations of candidate slabs, 3 runs (at most 96 atoms): from 32 s (1 face) to 1.8 min (12 faces) on 16 vCPUs (Intel Xeon), summing to 3.3 min.", "r²SCAN relaxation in a fixed cell, 5 runs (spin-polarised, cell with vacuum): from 55 s (15 atoms, 100 k-points, 5 steps) to 3.1 min (30 atoms, 40 k-points, 7 steps) on 16 vCPUs, summing to 8.6 min.", "r²SCAN single point, 9 runs (spin-polarised): from 23 s (5 atoms, 2,925 k-points) to 2.4 min (30 atoms, 121 k-points, cell with vacuum) on 16 vCPUs, summing to 9.8 min.", "r²SCAN single point (5 atoms, 2,730 k-points, spin-polarised): 2.3 min on 4 vCPUs (Intel Xeon).", "Together these used 5.9 vCPU-hours.", "These runs were for 5 cuts of its faces together."]}}